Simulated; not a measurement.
{"formula": "Rb2HgTe", "space_group": "Fm-3m", "property": "effective masses", "method": {"name": "r²SCAN+rVV10 without spin–orbit coupling or phonons, as the bare bands' conductivity masses, averaged over each edge's carriers at 300 K", "program": "The DFT code and BoltzTraP2 26.3.1", "known_error": "In our tests against HSE06 with spin–orbit coupling, r²SCAN's mean masses were 8% off for the electrons of 12 semiconductors and 13% off for the holes of nine, which were mostly too light."}, "notes": ["The distance to the next band is the least at one k-point, among the states within 0.1 eV of the edge.", "Spin–orbit coupling on its heavy atoms can change the masses markedly.", "Coordinates of k are in the reciprocal axes of the conventional cell.", "The remaining notes are on the crystal's structure and ground state.", "The gap in r²SCAN+rVV10 is typically 20 to 30% too narrow, by our tests.", "With spin–orbit coupling a gap in r²SCAN+rVV10 is usually too narrow, so it needn't be nearer the real one than the gap without."], "caution": "Some of these results are doubtful; see the notes after them.", "values": {"electron_mass_mₑ": 0.4, "electron_density_of_states_mass_mₑ": 2.4, "effective_density_of_conduction_states_at_300_K_per_cm3": 9.3e+19, "conduction_bottom_at": "near k = (0.46, 0.02, 0.02)", "distance_to_the_next_conduction_band_eV": 0.34, "hole_mass_mₑ": 0.93, "hole_density_of_states_mass_mₑ": 3.6, "effective_density_of_valence_states_at_300_K_per_cm3": 1.7e+20, "valence_top_at": "L", "distance_to_the_next_valence_band_eV": 0.24}, "structure": {"cell": {"a": 8.505}, "sites": [["Rb", "8c", 0.25, 0.25, 0.25], ["Hg", "4a", 0, 0, 0], ["Te", "4b", 0.5, 0.5, 0.5]], "relaxed_in": "r²SCAN+rVV10", "starting_structure": "a calculated one from the Alexandria database"}, "ground_state": {"method": "r²SCAN+rVV10", "program": "dft", "energy_above_hull_meV_per_atom": 6, "magnetic_order": "none"}, "notes_on_the_results": {"notes": ["HSE06 puts the conduction bottom at L, so the electrons' masses may differ from these."]}, "run_times": {"this_property": ["r²SCAN+rVV10 single point with band energies, 5 runs (4 atoms, 4×4×4 k-mesh): from 5 s (bands at 20 k-points) to 13 s (bands at 258 k-points) on 4 vCPUs (Intel Xeon), summing to 43 s.", "r²SCAN+rVV10 single point with band energies, 2 runs (4 atoms, 4×4×4 k-mesh, bands at 320 k-points): 6 s each on 16 vCPUs (Intel Xeon).", "BoltzTraP2, band interpolation and Boltzmann transport (4 atoms, 6 bands, 601 irreducible k-points): 14 s on 4 vCPUs (AMD EPYC).", "Together these used 7.0 vCPU-minutes."]}}